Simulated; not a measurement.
{"formula": "C8H24Cl2N4", "space_group": "P2_1/c", "property": "refractive index and optical absorption", "method": {"name": "r²SCAN+rVV10 by independent particles, moved to HSE06's gap, without excitons, local fields, phonons or spin–orbit coupling", "program": "dft", "known_error": "In our tests on three crystals of molecules or rare-gas atoms the refractive index was 6 to 9% too high, partly because their relaxed cells are denser than the measured ones."}, "notes": ["The onsets rest on HSE06's gap, which is too narrow in such crystals, and leave out excitons, which lower a real edge and so take back much of that error, or reverse it. In our two tests, that gap lay 0.3 and 0.4 eV above the measured edge of absorption.", "Coordinates of k are in the reciprocal axes of the conventional cell.", "The remaining notes are on the crystal's structure and ground state.", "In a crystal of molecules, the gap in r²SCAN+rVV10 was typically 35 to 45% narrower than by G₀W₀ in our tests."], "values": {"refractive_index_at_long_wavelengths": 1.59, "electronic_permittivity": 2.53, "refractive_index_at_589_nm": 1.61, "refractive_index_at_589_nm_by_polarisation": {"along b": 1.6, "nearly perpendicular to the bc plane": 1.6, "at 5° from c": 1.62}, "birefringence_at_long_wavelengths": 0.016, "birefringence_at_589_nm": 0.017, "abbe_number": 61, "onset_of_direct_absorption_at_1_per_μm_eV": 6.93, "onset_above_band_gap_eV": 0.16, "onset_of_direct_absorption_at_10_per_μm_eV": 7.18, "direct_absorption_at_589_nm_per_μm": 0, "efficiency_of_an_ideal_solar_cell_0.5_μm_thick_by_direct_absorption_percent": 0.0}, "structure": {"cell": {"a": 5.333, "b": 11.637, "c": 10.431, "beta": 91.21}, "sites": [["C", "4e", 0, 0.018, 0.2029], ["C", "4e", 0.0686, 0.0096, 0.4376], ["C", "4e", 0.1352, 0.2252, 0.1945], ["C", "4e", 0.2172, 0.101, 0.182], ["H", "4e", -0.0057, 0.2456, 0.1203], ["H", "4e", 0.0546, 0.2419, 0.288], ["H", "4e", 0.0668, 0.5691, 0.6838], ["H", "4e", 0.1509, 0.5362, 0.3671], ["H", "4e", 0.1898, 0.0858, 0.4471], ["H", "4e", 0.1914, 0.564, 0.9201], ["H", "4e", 0.2115, 0.5936, 0.1565], ["H", "4e", 0.2824, 0.1078, 0.6732], ["H", "4e", 0.2904, 0.0861, 0.0862], ["H", "4e", 0.3711, 0.0831, 0.2504], ["H", "4e", 0.4481, 0.2143, 0.5983], ["H", "4e", 0.4684, 0.2015, 0.7597], ["N", "4e", 0.1119, 0.5197, 0.1693], ["N", "4e", 0.3492, 0.1942, 0.68], ["Cl", "4e", 0.3535, 0.7319, 0.5634]], "relaxed_in": "r²SCAN+rVV10", "starting_structure": "a measured one from the Crystallography Open Database"}, "ground_state": {"method": "r²SCAN+rVV10", "program": "dft", "energy_above_hull_meV_per_atom": 87, "magnetic_order": "none"}, "notes_on_the_results": {"notes": ["Every transition is moved up by 1.09 eV, which makes the least direct gap 6.78 eV, as in HSE06. That is also its band gap, to within 0.02 eV.", "The transition across r²SCAN+rVV10's least direct gap, at a point near k = (0.5, 0.11, 0), is weak: its Kane energy 2|p|²/m is 0.05 eV, as a mean over polarisations. The first transition at that point whose mean Kane energy is 1 eV or more lies 0.67 eV higher.", "Some polarisation reaches 1 per μm at 6.87 eV, and at 6.98 eV all of them do, a spread of 0.11 eV. The first polarisation lies at 40° from c and the last at 21° from c, 60° apart.", "Up to 14 eV, the mean ε₂, smoothed by 0.1 eV, has peaks of 1.6 at 7.9 eV and 3.6 at 11.5 eV.", "The remaining notes are on the crystal's structure and ground state.", "Its volume ends 5% smaller than in the measured structure from which it began. The calculation leaves out thermal and zero-point expansion."]}, "run_times": {"this_property": ["HSE06 single point with band energies (76 atoms, 8 k-points, bands at 7 k-points): 49 s on 32 vCPUs (Intel Xeon).", "r²SCAN+rVV10 single point with independent-particle optics (76 atoms, 36 k-points, 18-point k-mesh for the optics, 267 bands, k·p interpolation between the k-points): 59 s on 16 vCPUs (Intel Xeon).", "r²SCAN+rVV10 single point with independent-particle optics (76 atoms, 36 k-points, 1 k-point for the optics, 125 empty bands): 40 s on 16 vCPUs (Intel Xeon).", "Together these used 53 vCPU-minutes."]}}